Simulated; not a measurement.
{"formula": "SrMn2V2O8", "space_group": "I4_1cd", "property": "Bader charges", "method": {"name": "r²SCAN+U (U = 1.7 eV on Mn and 1 eV on V), with Bader's analysis of the density", "program": "our DFT code", "known_error": "In our tests on over 100 crystals, our DFT code's and VASP's mean charges of an element differed by 0.01 e in the median, and by about 0.3 e at most, in perchlorates, where our DFT code's match a calculation with all the electrons."}, "notes": ["Sites are numbered by element in the order of the structure's list, and are given only where an element's atoms differ by 0.05 e or more.", "A Bader charge is not an oxidation state: in a salt it's usually smaller, and in an alloy it also counts how the atoms share the space.", "Our own script averages the atoms' charges, and gives any maximum of the density on a bond between two like atoms of a non-metal or metalloid to those atoms.", "The remaining notes are on the crystal's structure and ground state.", "In our tests on oxides of divalent Mn or Ni, the gap in r²SCAN with a U was mostly too narrow, by up to 1.8 eV.", "r²SCAN+U can choose the wrong magnetic order, or give one to a crystal that really has none."], "structure": {"cell": {"a": 12.437, "c": 8.671}, "sites": [["Sr", "8a", 0, 0, 0], ["Mn", "16b", 0.1675, 0.17, 0.2961], ["V", "16b", 0.0785, 0.264, 0.9284], ["O", "16b", 0.0014, 0.1757, 0.3349], ["O", "16b", 0.0025, 0.3582, 0.5156], ["O", "16b", 0.1537, 0.1865, 0.0548], ["O", "16b", 0.1563, 0.3321, 0.794]], "relaxed_in": "r²SCAN+U (U = 1.7 eV on Mn and 1 eV on V)", "starting_structure": "a calculated one from the Materials Project"}, "values": {"mean_charges_e": {"Sr": 1.7, "Mn": 1.61, "V": 2.26, "O": -1.18}, "charges_of_unlike_sites_e": {"O1": -1.12, "O2": -1.18, "O3": -1.21, "O4": -1.21}, "mean_basin_volumes_Å3": {"Sr": 17.8, "Mn": 9.3, "V": 7.5, "O": 14.5}}, "ground_state": {"method": "r²SCAN+U", "program": "our DFT code", "energy_above_hull_meV_per_atom": 0, "magnetic_order": "antiferromagnetic"}, "run_times": {"this_property": ["Our DFT code, r²SCAN+U single point with Bader charges (52 atoms, 81 k-points, spin-polarised): 3.4 min on 16 vCPUs (AMD EPYC)."]}}